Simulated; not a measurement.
{"title": "Al(CH₃)₃(g) → Al(CH₃)₂* + CH₃*, at the two atoms of one dimer (bare As and bare As) on AlAs(001)-c(4×4)β", "sort": "dissociative adsorption", "process": "epitaxy on AlAs from the vapour, or its doping, pretreatment or contamination", "equation": "Al(CH₃)₃(g) → Al(CH₃)₂* + CH₃*", "surface": "AlAs(001)-c(4×4)β: blocks of three As dimers on a whole layer of As. It is clean. The site is the two atoms of one dimer (As and As), which are bare. That dimer is the middle one of its block. In the equation, * marks a group on the surface.", "molecules": ["trimethylaluminium"], "series": [{"series": "dissociative adsorption, as the crystal changes (reaction: Al(CH₃)₃(g) → Al(CH₃)₂* + CH₃*; face: (001)-c(4×4)β; cover of the other sites: none; at the two atoms of one dimer (bare As and bare As))", "what_changes": "the crystal", "here": "AlAs"}, {"series": "dissociative adsorption, as the face changes (reaction: Al(CH₃)₃(g) → Al(CH₃)₂* + CH₃*; crystal: AlAs; cover of the other sites: none)", "what_changes": "the face", "here": "(001)-c(4×4)β, at the two atoms of one dimer (bare As and bare As)"}, {"series": "dissociative adsorption, as the reaction changes (crystal: AlAs; face: (001)-c(4×4)β; cover of the other sites: none; at the two atoms of one dimer (bare As and bare As))", "what_changes": "the reaction", "here": "Al(CH₃)₃(g) → Al(CH₃)₂* + CH₃*"}], "method": {"slab": "The slab has 8 atomic layers, and was built at the bulk's r²SCAN+rVV10 lattice constants. Its lowest two layers are held, as is the underside's ending of H on three dangling bonds in four. The top's reconstruction and cover were chosen, and weren't tested against others. For this record DFT relaxed all but the 28 held atoms of the slab's 74 (Al₂₄As₃₈H₁₂), in a periodic cell of 11.33 by 11.33 Å at 90° (1.28 nm²) that is 27.5 Å high. Any DFT that went into making the slab beforehand, as for its lattice constants, was done in our DFT code, another plane-wave PAW code.", "dft": "Plane-wave PAW DFT in VASP 6.6.1, with a cutoff of 500 eV, a 2×2 mesh of k-points shifted from Γ by 0.5 and 0.5 of a step, Gaussian smearing of 0.02 eV and a dipole correction. Each gas is one molecule in a box, at the same cutoff. The PAW datasets are VASP's Al, As_d, C_GW_new and H_GW, whose projectors are applied in real space on slabs. Structures were converged on r²SCAN+rVV10's own forces, to 0.03 eV/Å unless a doubt says otherwise, by our optimiser, in which a learned potential only chooses the next point. Each energy is then a single point from a fresh start, with its total moment held at a whole number. Where a closed shell on a slab had orbitals that polarise easily, or a narrow gap, a start with opposed moments was tried too, and a triplet if that won, if the gap was narrow or, in r²SCAN+rVV10, if one atom had filled and empty levels close together. A molecule with a small gap was tried at other total moments. Other methods began from r²SCAN+rVV10's moments, and on a slab kept an open shell's total. The lowest state is given, and that search can miss a lower one. The values in HSE06-D3(BJ), rev-vdW-DF2 and RPBE are such single points on r²SCAN+rVV10's structures, and not those methods' own minima or saddles. RPBE has no dispersion term, so can put a state that dispersion binds, as it does a large adsorbed molecule, far too high. Short launches in RPBE start each run, seed its spins, and print the charges of r²SCAN+rVV10's orbitals, which they then hold still. Their energies and forces, of which VASP can warn, aren't used.", "search": "Paths were searched with the potential PET-MAD (PET-MAD-S 1.6, learned from r²SCAN without spin), with D3(BJ) added. From 2 choices of reacting atoms it relaxed 112 poses with the bonds half made, tried to climb from 16 of them to saddles, and drove the bonds from 26 other starts, and found 1 path. One of the lowest paths was then tried in DFT. Each saddle has a negative curvature in DFT, and was followed down on both sides. A lower path, or another reaction altogether, may exist. Any barrier between the gas and the path's start wasn't searched for in DFT.", "zero_point_terms": "They are harmonic, from the vibrations of 19 atoms at and around the reacting bonds, with all the others held. Each is for r²SCAN+rVV10's own states, and needn't suit a method whose value is between others. DFT's are from central differences of 0.03 Å, which soften the turning of an X–H, so that a free H₂'s or HF's reads up to about 200i cm⁻¹. "}, "known_errors": ["This sort of step missed our check against measurements. Against 3 measured activation energies of hydrides' and HCl's sticking on Si(001) and Ge(001), with zero-point terms added and the lowest of our mechanisms for each, r²SCAN+rVV10 was off by 0.33 eV on average (98% of their mean size), and too low in each. On the same structures the error was 0.26 eV (77%) in HSE06-D3(BJ), 0.21 eV (62%) in rev-vdW-DF2, 0.19 eV (57%) in RPBE. An apparent activation energy of sticking is only a rough measure of the saddle's energy from the gas. These checks, and any counts of repeated searches, are from calculations in our DFT code, another code. On our DFT code's structures for 81 cases, VASP's barriers and energies differed from that code's by a mean 0.016 eV in r²SCAN+rVV10 (1.4% of their mean size), by 0.009 eV or less in HSE06-D3(BJ) and RPBE (under 1%), and by 0.031 eV in rev-vdW-DF2 (3%). In the 38 quickest of 64 cases that were repeated whole, r²SCAN+rVV10's values differed by a median 0.013 eV (1%). But three of those searches ended with another path or site, and had values up to fourfold, or 1.5 eV, apart.", "In 94 random steps of this kind, a second search with two to four times the tries found a path more than 0.1 eV lower, or one with no barrier, in 6, where barriers averaged 1.0 eV. Six slower ones hadn't ended, and neither search can find a mechanism that wasn't among its routes.", "In our DFT code, a finer k-mesh moved barriers and reaction energies by under 0.01 eV on average (under 1%), and by 0.17 eV at most.", "Energies are electronic ones, extrapolated to no smearing, with no zero-point, thermal or entropy terms and no spin–orbit coupling. They hold for this slab and coverage, and the slab's size wasn't varied for this case."], "reacting_bonds": {"site_and_mechanism": "Al(CH₃)₂ goes to a surface As atom and CH₃ to the other", "bonds_to_form": ["Al75–As4", "C76–As6"], "bonds_to_break": ["Al75–C76"], "bonds_free_to_break_or_stay": ["As4–As6"]}, "outcome": "One saddle was found on the path.", "values": [{"quantity": "barrier", "definition": "The energy of the saddle less that of the path's start.", "eV": {"r²SCAN+rVV10": 1.39, "HSE06-D3(BJ)": 1.38, "rev-vdW-DF2": 1.4, "RPBE": 1.59}, "agreement": "The slab's 3 methods with dispersion span 0.02 eV, or 1% of r²SCAN+rVV10's value.", "zero_point_term_to_add_eV": {"r²SCAN+rVV10": 0.02}}, {"quantity": "saddle's energy from the gas", "definition": "The energy of the saddle less that of the reactants apart. It's negative where the saddle lies below the gas's level.", "eV": {"r²SCAN+rVV10": 0.75, "HSE06-D3(BJ)": 0.57, "rev-vdW-DF2": 0.82, "RPBE": 1.75}, "agreement": "The slab's 3 methods with dispersion agree on the sign, and span 0.25 eV, or 33% of r²SCAN+rVV10's value. RPBE, without dispersion, has the same sign as r²SCAN+rVV10.", "zero_point_term_to_add_eV": {"r²SCAN+rVV10": 0.04}}, {"quantity": "reverse barrier", "definition": "The energy of the saddle less that of the path's end.", "eV": {"r²SCAN+rVV10": 1.92, "HSE06-D3(BJ)": 2.01, "rev-vdW-DF2": 1.77, "RPBE": 1.72}, "agreement": "The slab's 3 methods with dispersion span 0.24 eV, or 12% of r²SCAN+rVV10's value.", "zero_point_term_to_add_eV": {"r²SCAN+rVV10": -0.03}}, {"quantity": "largest rise", "definition": "Each method's own largest rise from one state to a later one, between the reactants and the products, among the states that it calculated. In r²SCAN+rVV10 it's from the path's start to the saddle.", "eV": {"r²SCAN+rVV10": 1.39, "HSE06-D3(BJ)": 1.38, "rev-vdW-DF2": 1.4, "RPBE": 1.75}, "agreement": "The slab's 3 methods with dispersion span 0.02 eV, or 1% of r²SCAN+rVV10's value.", "zero_point_term_to_add_eV": {"r²SCAN+rVV10": 0.02}}, {"quantity": "adsorption energy", "definition": "The energy of the path's start less that of the reactants apart. It's negative where the gas binds, before it reacts. Only places near the reacting sites were searched.", "eV": {"r²SCAN+rVV10": -0.65, "HSE06-D3(BJ)": -0.81, "rev-vdW-DF2": -0.57, "RPBE": 0.16}, "agreement": "The slab's 3 methods with dispersion agree on the sign, and span 0.24 eV, or 37% of r²SCAN+rVV10's value. RPBE, without dispersion, has the opposite sign to r²SCAN+rVV10.", "zero_point_term_to_add_eV": {"r²SCAN+rVV10": 0.02}}, {"quantity": "reaction energy", "definition": "The energy of the path's end less that of the reactants apart. It's negative where the step releases energy. The product is the minimum in which this path ends, and may not be the lowest.", "eV": {"r²SCAN+rVV10": -1.18, "HSE06-D3(BJ)": -1.45, "rev-vdW-DF2": -0.94, "RPBE": 0.03}, "agreement": "The slab's 3 methods with dispersion agree on the sign, and span 0.51 eV, or 43% of r²SCAN+rVV10's value.", "zero_point_term_to_add_eV": {"r²SCAN+rVV10": 0.07}}, {"quantity": "reaction energy to the lowest product found", "definition": "The same equation's energy, to the lowest product of a separate search over sites and conformers, which a learned potential proposed and DFT relaxed. No path to that product was calculated. This case's series take this value. Its route or site, before it relaxed: Al(CH₃)₂ goes to a surface As atom and CH₃ to the other. In it As4 is bonded to As10, As11 and Al75; As6 is bonded to C76, As12 and As14; Al75 is bonded to C84, C80, As4 and As7; C76 is bonded to H79, H78, H77 and As6.", "eV": {"r²SCAN+rVV10": -1.23, "HSE06-D3(BJ)": -1.5, "rev-vdW-DF2": -1.02, "RPBE": 0.01}, "agreement": "The slab's 3 methods with dispersion agree on the sign, and span 0.48 eV, or 39% of r²SCAN+rVV10's value."}], "rate_constants": {"about": "log₁₀ of rates in s⁻¹ over one saddle at one site, by harmonic transition-state theory. Each takes its method's energies, and r²SCAN+rVV10's quantum vibrations of the atoms that the zero-point terms cover, with those under 50 cm⁻¹ raised to that. The spread is that of the methods with dispersion. It isn't the whole error, since tunnelling, other paths, anharmonic motion and the other atoms' entropy are left out. None is given where a barrier is too low for the theory, or from a molecule that the method binds by under 3kT. They haven't been checked against measurements, and aren't rates of growth or etching.", "tables": [{"of": "From the gas over the saddle. It's for a free site and an ideal gas at 1 Torr, and holds while adsorbed molecules mostly desorb again. None is given where they would mostly fill the site.", "rates": [{"celsius": 400, "log10_per_second": {"r²SCAN+rVV10": -5.4, "HSE06-D3(BJ)": -4.0, "rev-vdW-DF2": -6.0, "RPBE": -12.9}, "spread_in_decades": 2.0}, {"celsius": 550, "log10_per_second": {"r²SCAN+rVV10": -4.2, "HSE06-D3(BJ)": -3.1, "rev-vdW-DF2": -4.7, "RPBE": -10.3}, "spread_in_decades": 1.6}, {"celsius": 700, "log10_per_second": {"r²SCAN+rVV10": -3.4, "HSE06-D3(BJ)": -2.4, "rev-vdW-DF2": -3.8, "RPBE": -8.5}, "spread_in_decades": 1.4}]}, {"of": "From the path's start over the saddle. The molecule can desorb instead, so this doesn't rank gases by how readily they react.", "rates": [{"celsius": 400, "log10_per_second": {"r²SCAN+rVV10": 1.3, "HSE06-D3(BJ)": 1.4, "rev-vdW-DF2": 1.3, "RPBE": null}, "spread_in_decades": 0.1}, {"celsius": 550, "log10_per_second": {"r²SCAN+rVV10": 3.2, "HSE06-D3(BJ)": 3.3, "rev-vdW-DF2": 3.2, "RPBE": null}, "spread_in_decades": 0.1}, {"celsius": 700, "log10_per_second": {"r²SCAN+rVV10": 4.6, "HSE06-D3(BJ)": 4.6, "rev-vdW-DF2": 4.5, "RPBE": null}, "spread_in_decades": 0.1}]}, {"of": "Backwards from the path's end over the saddle.", "rates": [{"celsius": 400, "log10_per_second": {"r²SCAN+rVV10": -1.9, "HSE06-D3(BJ)": -2.5, "rev-vdW-DF2": -0.7, "RPBE": -0.4}, "spread_in_decades": 1.8}, {"celsius": 550, "log10_per_second": {"r²SCAN+rVV10": 0.7, "HSE06-D3(BJ)": 0.2, "rev-vdW-DF2": 1.7, "RPBE": 2.0}, "spread_in_decades": 1.5}, {"celsius": 700, "log10_per_second": {"r²SCAN+rVV10": 2.5, "HSE06-D3(BJ)": 2.1, "rev-vdW-DF2": 3.3, "RPBE": 3.6}, "spread_in_decades": 1.2}]}]}, "notes": ["HSE06-D3(BJ)'s exact exchange is on VASP's coarser grid (PRECFOCK = Fast). "], "states": {"about": "All of these are r²SCAN+rVV10's, unless a key names another method. An atom's number is its place in the cell, and a bonded neighbour is any atom within about 1.3 times the sum of the covalent radii, which at a saddle can be a mere contact. Energies count from the surface before the step, with any arriving gas far away. An imaginary wavenumber is from DFT's curvature along a direction that the optimiser's model gave, so its size is roughly a lower limit. A slab's gap and edges are those of the whole thin slab at its k-points, surface states and underside included, so they aren't the material's own. Those points omit Γ, so they can overstate even the slab's gap, and serve only to compare states. Where a molecule has no bound empty level, its LUMO is a state of its box. The dipole is the whole cell's, and is positive where its positive end is on top. Bader's charges are left out where their basins were doubtful, and on a slab with covalent bonds between like atoms, where their signs can mislead. Hirshfeld's are on another scale, and are usually several times smaller. ", "in_order": [{"state": "the surface before the step", "is": "a minimum", "lengths_Å": {"As4–As6": 2.58}, "bonded_neighbours_Å": {"As4": "As10 2.50, As11 2.50, As6 2.58", "As6": "As14 2.50, As12 2.50, As4 2.58"}, "hirshfeld_charges_e": {"As4": 0.07, "As6": 0.07}, "gap_eV": {"r²SCAN+rVV10": 1.17, "HSE06-D3(BJ)": 1.63}, "band_edges_from_the_vacuum_eV": {"r²SCAN+rVV10": {"highest_filled": -5.33, "lowest_empty": -4.15}, "HSE06-D3(BJ)": {"highest_filled": -5.55, "lowest_empty": -3.92}}, "dipole_e_Å": -0.37}, {"state": "the arriving gas", "is": "a molecule of AlC₃H₉", "lengths_Å": {"Al75–C76": 1.95}, "bonded_neighbours_Å": {"Al75": "C84 1.95, C76 1.95, C80 1.95", "C76": "H78 1.09, H79 1.09, H77 1.10, Al75 1.95"}, "hirshfeld_charges_e": {"Al75": 0.58, "C76": -0.28}, "homo_lumo_gap_eV": {"r²SCAN+rVV10": 5.74, "HSE06-D3(BJ)": 6.4}}, {"state": "the path's start", "is": "a minimum", "energy_eV": -0.65, "lengths_Å": {"Al75–As4": 4.27, "C76–As6": 3.54, "Al75–C76": 1.97, "As4–As6": 2.56}, "bonded_neighbours_Å": {"As4": "As10 2.50, As11 2.50, As6 2.56", "As6": "As12 2.49, As14 2.49, As4 2.56, Al75 2.71", "Al75": "C80 1.97, C76 1.97, C84 1.97, As6 2.71", "C76": "H78 1.10, H79 1.10, H77 1.10, Al75 1.97"}, "hirshfeld_charges_e": {"As4": 0.11, "As6": 0.12, "Al75": 0.4, "C76": -0.28}, "gap_eV": {"r²SCAN+rVV10": 1.15, "HSE06-D3(BJ)": 1.61}, "dipole_e_Å": -0.54, "other_bonds_since_the_reactants": "As6–Al75 formed"}, {"state": "the saddle", "is": "a saddle", "energy_eV": 0.75, "lengths_Å": {"Al75–As4": 4.0, "C76–As6": 2.14, "Al75–C76": 2.44, "As4–As6": 2.95}, "angles_deg": {"C76–Al75–As4": 99, "As6–As4–Al75": 37, "Al75–C76–As6": 63, "As4–As6–C76": 160}, "bonded_neighbours_Å": {"As4": "As10 2.46, As11 2.46, As6 2.95", "As6": "C76 2.14, Al75 2.41, As12 2.49, As14 2.50, As4 2.95", "Al75": "C84 1.94, C80 1.94, C76 2.44, As6 2.41", "C76": "H79 1.09, H78 1.09, H77 1.11, As6 2.14, Al75 2.44"}, "hirshfeld_charges_e": {"As4": -0.07, "As6": 0.1, "Al75": 0.47, "C76": -0.18}, "gap_eV": {"r²SCAN+rVV10": 0.81, "HSE06-D3(BJ)": 1.16}, "dipole_e_Å": 0.09, "other_bonds_since_the_reactants": "As6–Al75 formed"}, {"state": "the path's end", "is": "a minimum", "energy_eV": -1.18, "lengths_Å": {"Al75–As4": 2.52, "C76–As6": 1.96, "Al75–C76": 3.75, "As4–As6": 4.07}, "bonded_neighbours_Å": {"As4": "As10 2.49, As11 2.49, Al75 2.52", "As6": "C76 1.96, As12 2.47, As14 2.47, Al75 2.58", "Al75": "C84 1.96, C80 1.96, As4 2.52, As6 2.58", "C76": "H78 1.09, H77 1.09, H79 1.09, As6 1.96"}, "hirshfeld_charges_e": {"As4": -0.02, "As6": 0.17, "Al75": 0.3, "C76": -0.15}, "gap_eV": {"r²SCAN+rVV10": 1.24, "HSE06-D3(BJ)": 1.71}, "dipole_e_Å": -0.2, "other_bonds_since_the_reactants": "As6–Al75 formed"}]}, "structures": {"about": "Positions in Å of the reacting groups and the atoms that hold them, with the vacuum along +z. The slab is periodic in its plane, so two bonded atoms may be printed a cell apart. The minima and saddles are r²SCAN+rVV10's.", "the path's start": "As4 6.20 6.19 16.71; As6 8.01 8.00 16.63; As10 7.20 4.40 15.28; As11 4.40 7.19 15.29; As12 9.87 7.05 15.27; As14 7.05 9.86 15.27; Al75 8.42 8.88 19.17; C76 8.85 10.75 18.71; H77 9.00 11.32 19.63; H78 9.78 10.85 18.13; H79 8.06 11.26 18.15; C80 9.90 7.69 19.70; H81 10.21 7.94 20.72; H82 9.63 6.63 19.71; H83 10.78 7.81 19.07; C84 6.59 8.45 19.75; H85 6.42 7.38 19.92; H86 6.39 8.96 20.70; H87 5.80 8.80 19.07", "the saddle": "As4 6.20 6.20 16.61; As6 8.28 8.29 16.68; As10 7.12 4.35 15.27; As11 4.35 7.12 15.28; As12 9.95 7.03 15.31; As14 7.02 9.94 15.29; Al75 8.45 8.39 19.08; C76 9.60 9.78 17.44; H77 10.18 9.50 18.35; H78 10.38 9.98 16.71; H79 9.04 10.70 17.63; C80 9.69 7.15 19.90; H81 9.95 7.48 20.91; H82 9.25 6.15 19.99; H83 10.62 7.04 19.33; C84 7.19 9.61 19.92; H85 6.19 9.17 19.94; H86 7.49 9.81 20.96; H87 7.11 10.56 19.40", "the path's end": "As4 5.49 5.48 16.81; As6 8.36 8.36 16.71; As10 7.13 4.35 15.33; As11 4.35 7.13 15.33; As12 9.93 7.09 15.28; As14 7.09 9.93 15.28; Al75 6.93 6.92 18.30; C76 9.54 9.54 17.73; H77 10.21 8.90 18.32; H78 10.12 10.19 17.08; H79 8.91 10.13 18.40; C80 8.23 5.92 19.38; H81 8.99 6.60 19.78; H82 7.68 5.53 20.24; H83 8.76 5.08 18.93; C84 5.92 8.22 19.37; H85 5.24 7.66 20.03; H86 6.62 8.74 20.03; H87 5.32 8.97 18.87"}, "run_times": ["relaxations with the learned potential PET-MAD and D3(BJ) (74 atoms): 29 s on 8 vCPUs (AMD EPYC).", "search for the step's paths with the learned potential PET-MAD and D3(BJ) (87 atoms): 4,284 s on 16 vCPUs (AMD EPYC).", "r²SCAN+rVV10 relaxation in VASP, with the learned potential PET-MAD choosing the steps, 4 runs (74 to 87 atoms): 685 to 5,295 s each on 32 vCPUs (AMD EPYC, Intel Xeon).", "r²SCAN+rVV10 single point in VASP, after a rough start in RPBE, 7 runs (74 to 87 atoms): 1,216 to 2,431 s each on 32 vCPUs (AMD EPYC, Intel Xeon).", "r²SCAN+rVV10 relaxation of a molecule in VASP, with the learned potential PET-MAD choosing the steps (13 atoms): 961 s on 8 vCPUs (Intel Xeon).", "r²SCAN+rVV10 single point of a molecule in VASP, after a rough start in RPBE (13 atoms): 158 s on 8 vCPUs (AMD EPYC).", "r²SCAN+rVV10 search for saddles and their ends in VASP, with the learned potential PET-MAD choosing the steps (87 atoms): 6,350 s on 32 vCPUs (Intel Xeon).", "rev-vdW-DF2 single point of a molecule in VASP, after a rough start in RPBE (13 atoms): 60 s on 8 vCPUs (Intel Xeon).", "RPBE single point of a molecule in VASP, after a rough start in RPBE (13 atoms): 38 s on 8 vCPUs (AMD EPYC).", "HSE06-D3(BJ) single point of a molecule in VASP, after a rough start in RPBE (13 atoms): 53 s on 8 vCPUs (Intel Xeon).", "rev-vdW-DF2 single point in VASP, after a rough start in RPBE, 5 runs (74 to 87 atoms): 563 to 966 s each on 32 vCPUs (AMD EPYC, Intel Xeon).", "RPBE single point in VASP, after a rough start in RPBE, 5 runs (74 to 87 atoms): 598 to 1,029 s each on 32 vCPUs (AMD EPYC).", "HSE06-D3(BJ) single point in VASP, after a rough start in RPBE, 5 runs (74 to 87 atoms): 8,498 to 14,555 s each on 32 vCPUs (AMD EPYC, Intel Xeon).", "r²SCAN+rVV10 force constants by finite differences in VASP, 4 runs (74 to 87 atoms): 8,202 to 17,619 s each on 32 vCPUs (AMD EPYC, Intel Xeon).", "r²SCAN+rVV10 force constants by finite differences in VASP (13 atoms): 3,105 s on 8 vCPUs (Intel Xeon).", "search for the lowest product with the learned potential PET-MAD and D3(BJ) (87 atoms): 367 s on 16 vCPUs (AMD EPYC)."]}